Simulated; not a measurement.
{"formula": "FeOCl", "space_group": "Pmmn", "property": "relaxed structure and ground state", "method": {"name": "rev-vdW-DF2", "program": "VASP 6.6.1", "in_general": "The crystal is relaxed with density functional theory in VASP, a plane-wave PAW code, using rev-vdW-DF2, a nonlocal van der Waals functional, with spin. DFT starts from a learned potential's guess (PET-MAD or PET-OMat) where that lies near the starting structure, and from the starting structure too where the guess goes far. A few collinear magnetic orders are tried wherever a moment survives, and the relaxation keeps the starting symmetry unless such an order lowers it. All this is at 0 K, for perfectly ordered crystals, without zero-point energy, spin–orbit coupling or a Hubbard U. VASP gives the energies, forces and stresses, and our own optimiser moves the atoms and the cell, with the stress corrected for the finite cutoff.", "caveats": ["This functional's exchange is a GGA's, which makes a magnetic insulator's gap far too narrow, or closes it. In our test rev-vdW-DF2 gave NiCl₂ 1.0 eV, where HSE06 gave 4.2."]}, "notes": ["This functional's exchange is a GGA's, which makes a magnetic insulator's gap far too narrow, or closes it. In our test rev-vdW-DF2 gave NiCl₂ 1.0 eV, where HSE06 gave 4.2."], "structure": {"origin_choice": 2, "cell": {"a": 3.359, "b": 3.658, "c": 7.86}, "sites": [["Fe", "2a", 0.25, 0.25, 0.1208], ["O", "2b", 0.25, 0.75, 0.0518], ["Cl", "2b", 0.25, 0.75, 0.6695]], "relaxed_in": "rev-vdW-DF2", "starting_structure": "a measured one from the Crystallography Open Database", "before_relaxation": {"space_group": "Pmmn", "origin_choice": 2, "cell": {"a": 3.302, "b": 3.78, "c": 7.917}, "sites": [["Fe", "2a", 0.25, 0.25, 0.1157], ["O", "2b", 0.25, 0.75, 0.0483], ["Cl", "2b", 0.25, 0.75, 0.67]]}}, "values": {"volume_Å3_per_atom": 16.1, "density_g_per_cm3": 3.69, "formation_energy_eV_per_atom": -1.173, "band_gap_eV": 0.19, "least_direct_gap_eV": 0.36, "magnetic_order": "antiferromagnetic", "net_spin_moment_μB_per_formula_unit": 0.0, "largest_atomic_spin_moment_μB": 3.35}, "measured": ["Measured at an unlisted temperature: a = 3.302 Å, b = 3.780 Å and c = 7.917 Å (Lind, Acta Crystallographica B 26, 1058, 1970; COD 2106381). The relaxed volume is 2.3% smaller. In the measured cell, the relaxed fractional coordinates put every atom within 0.04 Å of its measured place."], "notes_on_the_results": {"notes": ["Relaxed FeOCl: space group Pmmn, 6 atoms in the primitive cell, 16.10 Å³ per atom, 3.69 g/cm³", "Neighbours: Fe has 4 O (2 at 1.91 and 2 at 2.16 Å, the nearest two 147° apart) and 2 Cl at 2.35 Å [FeO₄Cl₂ octahedron, uneven bonds, angles 80 to 102°]. O has 4 Fe (2 at 1.91 and 2 at 2.16 Å, the nearest two 147° apart). Cl has 2 Fe at 2.35 Å (91° apart). The shortest Fe–Fe distance is 3.13 Å.", "The strongest bonds, judged by their lengths, form layers, and the shortest contact between those is Cl–Cl at 3.64 Å.", "Formation energy: −1.173 eV per atom, from ferromagnetic bcc Fe (space group Im-3m), O₂ molecules and Cl₂ molecules.", "Magnetism: antiferromagnetic, with no net moment. Spins are opposed in half of the Fe–Fe pairs at 3.13 Å and in all at 3.36 Å. The spins form alternating (110) layers, 2.5 Å apart. The pairs that O bridges at over 140° are Fe–O–Fe at 3.66 Å (147°), all opposed. The moments within atomic spheres, whose radii are about 0.4 of each atom's shortest bond and so grow with it, are Fe ±3.35 μB.", "This is the lowest state found from nine collinear starts. On the structure relaxed from parallel spins, rougher runs with fewer k-points give the states these energies in meV per Fe, by the share of Fe–Fe pairs that are opposed: this order (half at 3.07 Å, all at 3.27 Å, all at 3.73 Å and 1/3 at 6.55 Å), −268; half at 3.07 Å, half at 3.27 Å, all at 3.73 Å and 2/3 at 6.55 Å, −259; half at 3.07 Å, none at 3.27 Å, all at 3.73 Å and 1/3 at 6.55 Å, −238; half at 3.07 Å, all at 3.27 Å, none at 3.73 Å and 1/3 at 6.55 Å, −101; parallel, 0. With each relaxed and with the full k-points, this state lies 314 meV per Fe below parallel spins. The list leaves out further states, from −74 up.", "This order strains the crystal by up to 0.9%, which is averaged out in the structure above.", "Band gap (rev-vdW-DF2): 0.19 eV, indirect. The least direct gap is 0.36 eV. That is in the zone of the magnetic cell, which is twice as large as the crystal's primitive cell and folds its bands."]}, "run_times": {"this_calculation": ["VASP, rev-vdW-DF2 single point, 11 runs (light settings): from 29 s (6 atoms, 144 k-points) to 3.4 min (12 atoms, 72 k-points, spin-polarised) on 16 vCPUs, summing to 17 min.", "VASP, rev-vdW-DF2 single point (24 atoms, 36 k-points, spin-polarised, light settings): 6.6 min on 32 vCPUs (AMD EPYC).", "The learned potential PET-OMat, finite-difference Hessian to precondition DFT's relaxation, 7 runs: from 6 s to 9 s (both of those: 6 atoms) on 4 vCPUs (AMD EPYC), summing to 56 s.", "VASP, rev-vdW-DF2 relaxation, 7 runs: from 3.0 min (6 atoms, 216 k-points, 5 steps) to 18 min (12 atoms, 63 k-points, spin-polarised, 7 steps) on 16 vCPUs, summing to 62 min.", "VASP, rev-vdW-DF2 single point with band energies (12 atoms, 100 k-points, bands at 245 k-points, spin-polarised): 17 min on 16 vCPUs (Intel Xeon).", "Together these used 29 vCPU-hours."]}}